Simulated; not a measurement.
{"formula": "ScMg2In", "space_group": "Amm2", "property": "relaxed structure and formation energy", "method": {"name": "r²SCAN", "program": "dft", "known_error": "On alloys and other crystals with few anions or none in our tests, it missed measured formation enthalpies by 0.05 eV per atom and volumes by 1.5% on average. Its competing phases and elements may have used any of our builds. Put on one zero, their energies agreed within 0.13 meV per atom in nine of ten, but about one magnetic run in fifty ended in another state."}, "notes": ["The hull is built from a list of measured and predicted phases of these elements, in the same method. Most of those were relaxed by a learned potential and then loosely by DFT, which in a few left the potential's cell as it was.", "In our tests the cohesive energies of 22 transition metals missed by 0.4 eV per atom on average, and a compound carries its elements' errors in proportion.", "The states at the Fermi level are averaged over about 0.1 eV.", "A label such as Mg1 counts that element's sites, in the structure's order.", "The formation energy is relative to hcp Sc (ferromagnetic in r²SCAN, unlike the real metal; the moments lower that metal by about 40 meV per Sc atom), hcp Mg and tetragonal In."], "caution": "Some of these results are doubtful; see the notes after them.", "values": {"formation_energy_eV_per_atom": -0.273, "energy_above_hull_meV_per_atom": 29, "cohesive_energy_eV_per_atom": 2.73, "band_gap_eV": 0.0, "states_at_fermi_level_per_eV_per_atom": 0.42, "unenhanced_sommerfeld_coefficient_mJ_per_K2_per_mol_of_atoms": 0.99, "density_g_per_cm3": 3.88, "volume_Å3_per_atom": 22.29, "magnetic_order": "none", "dimensions_of_bonding": 3, "is_polar": true, "nearest_neighbours_Å": {"Mg–In": 3.0, "Sc–In": 3.0, "Mg–Mg": 3.08, "Sc–Mg": 3.09}, "neighbours": {"Sc": "4 In (2 at 3.00, 1 at 3.05 and 1 at 3.16 Å), 8 Mg at 3.09 to 3.45 Å and 1 Sc at 3.64 Å", "Mg1": "4 Sc (2 at 3.09 and 2 at 3.11 Å), 6 Mg (4 at 3.18 and 2 at 3.25 Å) and 2 In at 3.23 Å [cuboctahedron]", "Mg2": "6 Mg (2 at 3.08, 2 at 3.13 and 2 at 3.25 Å), 4 Sc at 3.18 Å and 2 In at 3.26 Å [cuboctahedron]", "Mg3": "4 In (2 at 3.00, 1 at 3.04 and 1 at 3.17 Å), 4 Mg (1 at 3.08, 1 at 3.13 and 2 at 3.18 Å) and 4 Sc (2 at 3.29 and 2 at 3.45 Å)", "In1": "6 Mg (4 at 3.00 and 2 at 3.26 Å) and 4 Sc (2 at 3.05 and 2 at 3.16 Å)", "In2": "4 Sc at 3.00 Å and 6 Mg (2 at 3.04, 2 at 3.17 and 2 at 3.23 Å)"}, "shortest_distances_of_other_pairs_Å": {"In–In": 3.74}, "lowest_mixture_of_other_formulas": [{"formula": "ScMgIn", "space_group": "P6_3/mmc", "share_of_atoms": 0.75, "formation_energy_eV_per_atom": -0.382, "structure_is_from": "Alexandria"}, {"formula": "Mg", "share_of_atoms": 0.25}], "energy_above_that_mixture_meV_per_atom": 14}, "structure": {"cell": {"a": 4.74, "b": 7.88, "c": 9.547}, "sites": [["Sc", "4d", 0, 0.2309, 0], ["Mg", "2a", 0, 0, 0.2616], ["Mg", "2b", 0.5, 0, 0.4942], ["Mg", "4e", 0.5, 0.231, 0.7605], ["In", "2a", 0, 0, 0.7292], ["In", "2b", 0.5, 0, 0.032]], "relaxed_in": "r²SCAN", "before_relaxation": {"source": "a calculated one from the Open Quantum Materials Database", "space_group": "Amm2", "cell": {"a": 5.039, "b": 6.762, "c": 10.501}, "sites": [["Sc", "4d", 0, 0.2433, 0], ["Mg", "2a", 0, 0, 0.2533], ["Mg", "2b", 0.5, 0, 0.5474], ["Mg", "4e", 0.5, 0.2488, 0.8044], ["In", "2a", 0, 0, 0.7426], ["In", "2b", 0.5, 0, 0.0551]]}}, "notes_on_the_results": {"notes": ["DFT reaches this structure both by itself and after a learned potential has taken the relaxation's first steps. No distortion of lower symmetry was looked for, except any that an order of spins or orbitals brings, so the crystal may be unstable against one.", "The crystal's relaxation moved far from the starting structure.", "The crystal lies 29 meV per atom above another structure of this formula, one from Alexandria in space group P4/mmm. That structure has a formation energy of −0.302 eV per atom and 22.0 Å³ per atom, and is listed with 4 atoms in its primitive cell. On its own mesh of k-points, that structure's gap is zero in r²SCAN.", "No lower state came from starting with parallel or opposed spins."]}, "run_times": {"relaxation_and_ground_state": ["The learned potential PET-MAD, first guess at the structure, which DFT may not use (8 atoms): 16 s on 4 vCPUs (AMD EPYC).", "r²SCAN single point, 7 runs (8 atoms): from 18 s (192 k-points, light settings) to 52 s (192 k-points, spin-polarised, light settings) on 4 vCPUs (Intel Xeon), summing to 4.0 min.", "r²SCAN single point, 4 runs (16 atoms, 96 k-points, spin-polarised, light settings): 12 to 24 s each on 16 vCPUs (Intel Xeon), summing to 68 s.", "r²SCAN relaxation (8 atoms, 200 k-points, 5 steps): 15 s on 16 vCPUs (Intel Xeon).", "r²SCAN relaxation, 2 runs (8 atoms, 90 k-points): 24 s (2 steps) and 35 s (7 steps) on 4 vCPUs (Intel Xeon).", "r²SCAN single point with band energies (8 atoms, 250 k-points, bands at 222 k-points): 20 s on 16 vCPUs (Intel Xeon).", "Together these used 49 vCPU-minutes."]}}